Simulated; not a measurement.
{"formula": "Zr3Rh2PtAl3", "space_group": "P-62m", "property": "plasma frequency and Fermi velocity", "method": {"name": "r²SCAN", "program": "The DFT code and BoltzTraP2 26.3.1", "known_error": "In our tests on 28 metals, its plasma frequencies missed the measured ones by 13% in the median and were mostly too high, most of all in the magnets Fe and FeSn, at 1.7 and 2.6 times the measured."}, "notes": ["BoltzTraP2 interpolated the bands from 294 irreducible k-points. The sums over the Fermi surface are at 300 K, without spin–orbit coupling. The plasma frequency is Drude's, unscreened. All electrons are taken to have one mean free path λ, which isn't calculated. Correlations that make electrons heavier are left out."], "structure": {"cell": {"a": 7.128, "c": 3.553}, "sites": [["Zr", "3f", 0.4077, 0, 0], ["Rh", "2d", "1/3", "2/3", 0.5], ["Pt", "1a", 0, 0, 0], ["Al", "3g", 0.7418, 0, 0.5]], "relaxed_in": "r²SCAN", "starting_structure": "a calculated one from the Open Quantum Materials Database"}, "values": {"plasma_frequency_eV": 3.58, "rms_fermi_velocity_1e5_m_per_s": 4.25, "resistivity_times_mean_free_path_1e-16_ohm_m2": 18.0, "lowest_plasma_frequency_eV": 2.13, "highest_plasma_frequency_eV": 5.41, "resistivity_times_mean_free_path_along_best_axis_1e-16_ohm_m2": 8.46, "resistivity_times_mean_free_path_along_worst_axis_1e-16_ohm_m2": 41.6}, "ground_state": {"method": "r²SCAN", "program": "dft", "energy_above_hull_meV_per_atom": 7, "magnetic_order": "none"}, "notes_on_the_results": {"notes": ["The plasma frequency is 2.13 eV in the ab plane and 5.41 along c, with a root mean square of 3.58. On their own k-mesh, these sums have 0.47 states per eV and atom at the Fermi level.", "The resistivity times λ is 41.6 × 10⁻¹⁶ Ω m² in the ab plane and 8.46 along c, with a harmonic mean of 18.0."]}, "run_times": {"this_property": ["r²SCAN single point with band energies, 2 runs (9 atoms, 396 k-points): 24 s (bands at 56 k-points) and 31 s (bands at 120 k-points) on 4 vCPUs (AMD EPYC).", "r²SCAN single point with band energies, 3 runs (9 atoms, 396 k-points): from 12 s (bands at 294 k-points) to 13 s (bands at 320 k-points) on 16 vCPUs (AMD EPYC), summing to 38 s.", "BoltzTraP2, band interpolation and Boltzmann transport, 3 runs (9 atoms, 6 bands): from 3 s (56 irreducible k-points) to 5 s (294 irreducible k-points) on 4 vCPUs (AMD EPYC), summing to 12 s.", "Together these used 15 vCPU-minutes."]}}